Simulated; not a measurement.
{"formula": "MgPd6Cu", "space_group": "P4/mmm", "property": "orbital make-up of the electronic states", "method": {"name": "r²SCAN, with Löwdin's projections of the states", "program": "our DFT code", "known_error": "In our tests on 61 crystals, our DFT code and VASP agreed within 0.05 eV on a centre and 1 point on a share nine times in ten, but another choice of orbitals often changes a share by 10 to 60% of itself, and typically moves a centre by 0.1 eV, or by 0.3 for an early metal's d and 0.7 for a metal's p."}, "notes": ["Our DFT code projects the states on free atoms' orbitals, made orthogonal by Löwdin's method, and our own script averages over energy, so counts and shares are approximate.", "A shell's centre is the mean energy of the middle 80% of its filled states, over all its element's atoms, and its marks are the means around their 10% and 90% points. Its count includes its share of the bonds, so a formally empty shell has one too.", "Energies are from the Fermi level, and states are counted down to −12 eV. A shell may have gaps between its marks, so its centre is a mean and needn't be a level. Weight in a distant band can pull a mark far out, and the centre too.", "Densities of states are of both spins, and are converged to about 5%, except beside narrow peaks and in dips. Those at the Fermi level are averaged over about 0.1 eV, so beside a steep edge they take in its tail.", "The rest of the states lies in shells that aren't named, such as most elements' outer s, or in no orbital, as between the atoms. Most metals' empty p shells aren't projected on, so their neighbours' counts and shares take in part of that weight."], "values": {"filled_shells": {"Pd 4d": {"electrons_per_atom": 9.4, "centre_eV": -2.63, "lower_mark_eV": -4.5, "upper_mark_eV": -0.7}, "Cu 3d": {"electrons_per_atom": 9.8, "centre_eV": -2.15, "lower_mark_eV": -3.8, "upper_mark_eV": -0.9}}, "states_at_the_fermi_level_per_eV_per_atom": 1.05, "mean_states_per_eV_per_atom_in_ranges_from_the_fermi_level": {"−1.5 to 0 eV": 1.59, "−0.3 to 0 eV": 1.07, "0 to 0.3 eV": 0.75, "0 to 1.5 eV": 0.36}, "shares_at_the_fermi_level_percent": {"Pd 4d": 84, "Cu 3d": 3, "the rest": 14}, "states_at_the_fermi_level_per_eV_per_atom_of_its_element": {"Pd 4d": 1.18, "Cu 3d": 0.23}}, "structure": {"cell": {"a": 3.885, "c": 7.765}, "sites": [["Mg", "1a", 0, 0, 0], ["Pd", "1c", 0.5, 0.5, 0], ["Pd", "1d", 0.5, 0.5, 0.5], ["Pd", "4i", 0, 0.5, 0.2563], ["Cu", "1b", 0, 0, 0.5]], "relaxed_in": "r²SCAN", "starting_structure": "a calculated one from the Alexandria database"}, "ground_state": {"method": "r²SCAN", "program": "our DFT code", "energy_above_hull_meV_per_atom": 22, "magnetic_order": "none"}, "notes_on_the_results": {"notes": ["Within 1.5 eV of the Fermi level the density of states, per eV and atom and averaged over about 0.1 eV, is highest (2.29) at the lower end of that range. Within 1.5 eV of the Fermi level it is lowest (0.16) at the upper end of that range."]}, "run_times": {"this_property": ["Our DFT code, r²SCAN single point with density of states (8 atoms, 405 k-points, 2,601-point k-mesh for the density of states): 13 s on 16 vCPUs (AMD EPYC)."]}}